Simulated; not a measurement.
{"formula": "Mg4In3Sn", "space_group": "Pmma", "property": "relaxed structure and formation energy", "method": {"name": "r²SCAN", "program": "dft", "known_error": "On alloys and other crystals with few anions or none in our tests, it missed measured formation enthalpies by 0.05 eV per atom and volumes by 1.5% on average. Its competing phases and elements may have used any of our builds. Put on one zero, their energies agreed within 0.13 meV per atom in nine of ten, but about one magnetic run in fifty ended in another state."}, "notes": ["A learned potential took the relaxation's first steps, and DFT finished it. No distortion of lower symmetry was looked for, except any that an order of spins or orbitals brings, so the crystal may be unstable against one.", "The values with spin–orbit coupling rest on a further run, with no atom moved. All the others leave it out.", "The hull is built from a list of measured and predicted phases of these elements, in the same method. Most of those were relaxed by a learned potential and then loosely by DFT, which in a few left the potential's cell as it was.", "The states at the Fermi level are averaged over about 0.1 eV.", "A label such as Mg1 counts that element's sites, in the structure's order.", "The formation energy is relative to hcp Mg, tetragonal In and grey Sn.", "Our list of phases has no other structure of this formula, so none was compared.", "r²SCAN puts grey tin, the reference for Sn, about 0.1 eV per atom too far below white tin, the metal (against the real difference in Mehl et al., arXiv:2010.07168). So a metal's formation energy can be about 0.1 eV too high for each Sn atom, as our fit to measured intermetallics also finds, with a wide scatter. That changes its energy above the hull only where elemental Sn is a competing phase."], "structure": {"cell": {"a": 10.477, "b": 6.547, "c": 5.358}, "sites": [["Mg", "4g", 0, 0.249, 0], ["Mg", "4k", 0.25, 0.2496, 0.3645], ["In", "2c", 0, 0, 0.5], ["In", "2e", 0.25, 0, 0.8691], ["In", "2f", 0.25, 0.5, 0.8719], ["Sn", "2d", 0, 0.5, 0.5]], "relaxed_in": "r²SCAN", "before_relaxation": {"source": "a calculated one from the Alexandria database", "space_group": "Pmma", "cell": {"a": 10.112, "b": 6.919, "c": 5.427}, "sites": [["Mg", "4g", 0, 0.2493, 0], ["Mg", "4k", 0.25, 0.25, 0.3783], ["In", "2c", 0, 0, 0.5], ["In", "2e", 0.25, 0, 0.8834], ["In", "2f", 0.25, 0.5, 0.8886], ["Sn", "2d", 0, 0.5, 0.5]]}}, "values": {"formation_energy_eV_per_atom": -0.11, "energy_above_hull_meV_per_atom": 61, "cohesive_energy_eV_per_atom": 2.27, "band_gap_eV": 0.0, "states_at_fermi_level_per_eV_per_atom": 0.4, "unenhanced_sommerfeld_coefficient_mJ_per_K2_per_mol_of_atoms": 0.95, "density_g_per_cm3": 5.06, "volume_Å3_per_atom": 22.97, "magnetic_order": "none", "formation_energy_with_spin_orbit_eV_per_atom": -0.111, "band_gap_with_spin_orbit_eV": 0.0, "states_at_fermi_level_with_spin_orbit_per_eV_per_atom": 0.4, "dimensions_of_bonding": 3, "is_polar": false, "nearest_neighbours_Å": {"Mg–In": 3.11, "Mg–Sn": 3.14}, "neighbours": {"Mg1": "6 In (2 at 3.14, 2 at 3.16 and 2 at 3.17 Å), 2 Sn at 3.14 Å and 4 Mg (1 at 3.26, 2 at 3.27 and 1 at 3.29 Å) [cuboctahedron]", "Mg2": "6 In at 3.11 to 3.17 Å, 2 Sn at 3.17 Å and 4 Mg (3 at 3.27 and 1 at 3.28 Å) [anticuboctahedron]", "In1": "8 Mg (4 at 3.14 and 4 at 3.17 Å), 2 Sn at 3.27 Å and 2 In at 3.28 Å [cuboctahedron]", "In2": "8 Mg (2 at 3.12 and 6 at 3.16 Å) and 4 In (2 at 3.27 and 2 at 3.28 Å) [anticuboctahedron]", "In3": "8 Mg (2 at 3.11 and 6 at 3.17 Å), 2 In at 3.27 Å and 2 Sn at 3.29 Å [anticuboctahedron]", "Sn": "8 Mg (4 at 3.14 and 4 at 3.17 Å) and 4 In (2 at 3.27 and 2 at 3.29 Å) [cuboctahedron]"}, "lowest_mixture_of_other_formulas": [{"formula": "Mg3In4", "space_group": "Cmmm", "share_of_atoms": 0.5, "formation_energy_eV_per_atom": -0.123, "structure_is_by_analogy": true}, {"formula": "Mg2Sn", "space_group": "Fm-3m", "share_of_atoms": 0.375, "formation_energy_eV_per_atom": -0.26, "structure_is_from": "the Materials Project"}, {"formula": "Mg2In5", "space_group": "P4/mbm", "share_of_atoms": 0.125, "formation_energy_eV_per_atom": -0.096, "structure_is_by_analogy": true}], "energy_above_that_mixture_meV_per_atom": 61}, "notes_on_the_results": {"notes": ["The relaxed crystal is itself among the listed phases, one from Alexandria.", "No lower state came from starting with parallel or opposed spins."]}, "run_times": {"relaxation_and_ground_state": ["The learned potential PET-MAD, first guess at the structure, which DFT may not use (16 atoms): 12 s on 4 vCPUs (Intel Xeon).", "r²SCAN single point, 2 runs (16 atoms): 14 s (96 k-points, light settings) and 26 s (36 k-points, spin-polarised) on 4 vCPUs (AMD EPYC).", "r²SCAN single point, 9 runs: from 8 s to 21 s (both of those: 16 atoms, 96 k-points, spin-polarised, light settings) on 16 vCPUs (AMD EPYC), summing to 2.0 min.", "r²SCAN relaxation, 2 runs (16 atoms, 5 steps): 13 s (108 k-points) and 21 s (252 k-points) on 16 vCPUs (AMD EPYC).", "r²SCAN single point with band energies (16 atoms, 120 k-points, bands at 138 k-points): 19 s on 16 vCPUs (AMD EPYC).", "r²SCAN single point with density of states (16 atoms, 64 k-points, 512-point k-mesh for the density of states): 18 s on 16 vCPUs (AMD EPYC).", "r²SCAN+SOC single point with density of states (16 atoms, 64 k-points, 512-point k-mesh for the density of states): 46 s on 16 vCPUs (AMD EPYC).", "Together these used 66 vCPU-minutes."]}}